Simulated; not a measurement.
{"formula": "C15H16Cl4S2Sn", "space_group": "C2/c", "property": "electric field gradients and quadrupole couplings", "method": {"name": "r²SCAN+rVV10", "program": "dft", "known_error": "In our tests on 74 crystals, 83 quadrupole couplings of various elements lay typically 10% from the measured ones, and within 25% four times in five, though small ones can be far off."}, "notes": ["The gradients are for atoms at rest. Vzz is the tensor's principal value of largest size. A coupling is the size of eQVzz/h, for the isotope's tabulated quadrupole moment Q (Stone, IAEA, INDC(NDS)-0833, 2021). A site's number counts its element's sites in the structure's order.", "Spin–orbit coupling is left out, which can move the gradients at and beside Sn. In our tests it moved some heavy elements' by next to nothing, and Bi's in Bi₂Se₃ by over half.", "Our tests had no ²H. Where water or a CH₃, NH₃ or NH₄ group turns, a measured coupling is an average, and can be far smaller."], "caution": "Some of these results are doubtful; see the notes after them.", "structure": {"cell": {"a": 7.747, "b": 13.724, "c": 17.441, "beta": 92.92}, "sites": [["Sn", "4e", 0, 0.0418, 0.25], ["C", "4e", 0, 0.3422, 0.25], ["C", "8f", -0.0006, 0.385, 0.0221], ["C", "8f", 0.0387, 0.3397, 0.9539], ["C", "8f", 0.0912, 0.3181, 0.6014], ["C", "8f", 0.1466, 0.283, 0.288], ["C", "8f", 0.1711, 0.4089, 0.4645], ["C", "8f", 0.1973, 0.1147, 0.4819], ["C", "8f", 0.2383, 0.1601, 0.4136], ["H", "8f", 0.057, 0.3899, 0.208], ["H", "8f", 0.0585, 0.2845, 0.6548], ["H", "8f", 0.0639, 0.0985, 0.4932], ["H", "8f", 0.1021, 0.4037, 0.0641], ["H", "8f", 0.1716, 0.3223, 0.9425], ["H", "8f", 0.2023, 0.4466, 0.4124], ["H", "8f", 0.224, 0.2461, 0.2462], ["H", "8f", 0.2319, 0.3296, 0.3236], ["S", "8f", 0.0604, 0.1916, 0.3512], ["Cl", "8f", 0.0711, 0.0759, 0.8489], ["Cl", "8f", 0.2053, 0.4401, 0.7854]], "relaxed_in": "r²SCAN+rVV10", "starting_structure": "a measured one from the Crystallography Open Database"}, "values": {"sites": {"Sn": {"Vzz_1e21_V_per_m2": -5.14, "asymmetry": 0.23}, "C1": {"Vzz_1e21_V_per_m2": -1.27, "asymmetry": 0.94}, "C2": {"Vzz_1e21_V_per_m2": 3.23, "asymmetry": 0.06}, "C3": {"Vzz_1e21_V_per_m2": 2.92, "asymmetry": 0.14}, "C4": {"Vzz_1e21_V_per_m2": 2.77, "asymmetry": 0.24}, "C5": {"Vzz_1e21_V_per_m2": 3.38, "asymmetry": 0.22}, "C6": {"Vzz_1e21_V_per_m2": 3.02, "asymmetry": 0.06}, "C7": {"Vzz_1e21_V_per_m2": 2.77, "asymmetry": 0.26}, "C8": {"Vzz_1e21_V_per_m2": -2.75, "asymmetry": 0.39}, "H1": {"Vzz_1e21_V_per_m2": 2.71, "asymmetry": 0.04, "isotope": "2H", "quadrupole_coupling_size_MHz": 0.187, "highest_NQR_line_MHz": 0.142}, "H2": {"Vzz_1e21_V_per_m2": 2.9, "asymmetry": 0.08, "isotope": "2H", "quadrupole_coupling_size_MHz": 0.2, "highest_NQR_line_MHz": 0.154}, "H3": {"Vzz_1e21_V_per_m2": 2.86, "asymmetry": 0.07, "isotope": "2H", "quadrupole_coupling_size_MHz": 0.197, "highest_NQR_line_MHz": 0.152}, "H4": {"Vzz_1e21_V_per_m2": 2.83, "asymmetry": 0.06, "isotope": "2H", "quadrupole_coupling_size_MHz": 0.196, "highest_NQR_line_MHz": 0.15}, "H5": {"Vzz_1e21_V_per_m2": 2.88, "asymmetry": 0.06, "isotope": "2H", "quadrupole_coupling_size_MHz": 0.199, "highest_NQR_line_MHz": 0.152}, "H6": {"Vzz_1e21_V_per_m2": 2.81, "asymmetry": 0.05, "isotope": "2H", "quadrupole_coupling_size_MHz": 0.194, "highest_NQR_line_MHz": 0.148}, "H7": {"Vzz_1e21_V_per_m2": 2.64, "asymmetry": 0.01, "isotope": "2H", "quadrupole_coupling_size_MHz": 0.183, "highest_NQR_line_MHz": 0.138}, "H8": {"Vzz_1e21_V_per_m2": 2.69, "asymmetry": 0.03, "isotope": "2H", "quadrupole_coupling_size_MHz": 0.186, "highest_NQR_line_MHz": 0.141}, "S": {"Vzz_1e21_V_per_m2": -16.1, "asymmetry": 0.83, "isotope": "33S", "quadrupole_coupling_size_MHz": 27.1, "highest_NQR_line_MHz": 15.0}, "Cl1": {"Vzz_1e21_V_per_m2": 18.5, "asymmetry": 0.05, "Vzz_axis": "towards a neighbouring Sn", "isotope": "35Cl", "quadrupole_coupling_size_MHz": 36.5, "highest_NQR_line_MHz": 18.3}, "Cl2": {"Vzz_1e21_V_per_m2": 18.6, "asymmetry": 0.12, "Vzz_axis": "towards a neighbouring Sn", "isotope": "35Cl", "quadrupole_coupling_size_MHz": 36.8, "highest_NQR_line_MHz": 18.4}}}, "ground_state": {"method": "r²SCAN+rVV10", "program": "dft", "energy_above_hull_meV_per_atom": 102, "magnetic_order": "none"}, "notes_on_the_results": {"notes": ["By Löwdin's projections, Cl1's p orbital along the axis of Vzz holds 1.61 electrons, and the two across it 1.94 each on average; Cl2's p orbital along the axis of Vzz holds 1.60 electrons, and the two across it 1.93 each on average. These counts move charge from anions to cations, so they compare only between sites with like neighbours, and to about 0.03 electron. In our tests such counts followed large changes of a gradient, but not always those of about 10%.", "Where the asymmetry is near 1, Vzz's sign and axis say little.", "The remaining notes are on the crystal's structure and ground state.", "In our tests on crystals of molecules, so narrow a gap in r²SCAN+rVV10 was typically 25 to 40% narrower than HSE06's, which may itself be too narrow."]}, "run_times": {"this_property": ["r²SCAN+rVV10 single point with electric field gradients (76 atoms, 50 k-points): 17 s on 16 vCPUs (AMD EPYC).", "r²SCAN+rVV10 single point (76 atoms, 50 k-points): 30 s on 16 vCPUs (AMD EPYC).", "Together these used 13 vCPU-minutes."]}}